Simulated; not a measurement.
{"formula": "La3ZnAl2", "space_group": "P-3m1", "property": "plasma frequency and Fermi velocity", "method": {"name": "r²SCAN", "program": "The DFT code and BoltzTraP2 26.3.1", "known_error": "In our tests on 28 metals, its plasma frequencies missed the measured ones by 13% in the median and were mostly too high, most of all in the magnets Fe and FeSn, at 1.7 and 2.6 times the measured."}, "notes": ["BoltzTraP2 interpolated the bands from 1429 irreducible k-points. The sums over the Fermi surface are at 300 K, without spin–orbit coupling. The plasma frequency is Drude's, unscreened. All electrons are taken to have one mean free path λ, which isn't calculated. Correlations that make electrons heavier are left out."], "values": {"plasma_frequency_eV": 2.71, "rms_fermi_velocity_1e5_m_per_s": 3.04, "resistivity_times_mean_free_path_1e-16_ohm_m2": 25.5, "lowest_plasma_frequency_eV": 2.63, "highest_plasma_frequency_eV": 2.86, "resistivity_times_mean_free_path_along_best_axis_1e-16_ohm_m2": 23.5, "resistivity_times_mean_free_path_along_worst_axis_1e-16_ohm_m2": 26.7}, "structure": {"cell": {"a": 5.376, "c": 13.178}, "sites": [["La", "2c", 0, 0, 0.2484], ["La", "2d", "1/3", "2/3", 0.0845], ["La", "2d", "1/3", "2/3", 0.5864], ["Zn", "2d", "1/3", "2/3", 0.8354], ["Al", "1a", 0, 0, 0], ["Al", "1b", 0, 0, 0.5], ["Al", "2d", "1/3", "2/3", 0.3329]], "relaxed_in": "r²SCAN", "starting_structure": "a calculated one from the Alexandria database"}, "ground_state": {"method": "r²SCAN", "program": "dft", "energy_above_hull_meV_per_atom": 59, "magnetic_order": "none"}, "notes_on_the_results": {"notes": ["The plasma frequency is 2.63 eV in the ab plane and 2.86 along c, with a root mean square of 2.71. On their own k-mesh, these sums have 0.83 states per eV and atom at the Fermi level.", "The resistivity times λ is 26.7 × 10⁻¹⁶ Ω m² in the ab plane and 23.5 along c, with a harmonic mean of 25.5."]}, "run_times": {"this_property": ["r²SCAN single point with band energies (12 atoms, 144 k-points, bands at 31 k-points): 13 s on 4 vCPUs (AMD EPYC).", "r²SCAN single point with band energies, 8 runs (12 atoms, 144 k-points): from 11 s (bands at 69 k-points) to 63 s (bands at 1,429 k-points) on 16 vCPUs (AMD EPYC), summing to 4.5 min.", "BoltzTraP2, band interpolation and Boltzmann transport, 5 runs (12 atoms): from 4 s (9 bands, 69 irreducible k-points) to 14 s (9 bands, 1,429 irreducible k-points) on 4 vCPUs (Intel Xeon), summing to 34 s.", "Together these used 76 vCPU-minutes."]}}